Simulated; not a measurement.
{"formula": "ScCo", "space_group": "Cmcm", "property": "relaxed structure and formation energy", "method": {"name": "r²SCAN", "program": "dft", "known_error": "On magnetic metals in our tests, it missed measured formation enthalpies by 0.08 eV per atom and volumes by 2% on average. Its competing phases and elements may have used any of our builds. Put on one zero, their energies agreed within 0.13 meV per atom in nine of ten, but about one magnetic run in fifty ended in another state."}, "notes": ["A learned potential took the relaxation's first steps, and DFT finished it. No distortion of lower symmetry was looked for, except any that an order of spins or orbitals brings, so the crystal may be unstable against one.", "The hull is built from a list of measured and predicted phases of these elements, in the same method. Most of those were relaxed by a learned potential and then loosely by DFT, which in a few left the potential's cell as it was.", "In our tests the cohesive energies of 22 transition metals missed by 0.4 eV per atom on average, and a compound carries its elements' errors in proportion.", "The states at the Fermi level are averaged over about 0.1 eV.", "The formation energy is relative to hcp Sc (ferromagnetic in r²SCAN, unlike the real metal; the moments lower that metal by about 40 meV per Sc atom) and ferromagnetic fcc Co (lower in r²SCAN than its usual form).", "r²SCAN puts the magnetic metals Cr, Fe and Co too low in energy beside many of their compounds, so one that has been made can seem unstable, most of all where that element is among its competing phases. In our tests, the formation energies of CoSb, Co₂P, Zr₂Co, HfCo₂, FeGe, FeSi and Cr₃Si lay about 0.1 to 0.2 eV per atom above measured ones, but those of Pt's alloys with Cr or Fe (CrPt₃, FePt, FePt₃ and Fe₃Pt) lay about as far below.", "r²SCAN can give a metal moments that are too large, or that the real one lacks, and can choose the wrong order."], "caution": "Some of these results are doubtful; see the notes after them.", "values": {"formation_energy_eV_per_atom": -0.14, "energy_above_hull_meV_per_atom": 156, "cohesive_energy_eV_per_atom": 4.52, "band_gap_eV": 0.0, "states_at_fermi_level_per_eV_per_atom": 0.28, "unenhanced_sommerfeld_coefficient_mJ_per_K2_per_mol_of_atoms": 0.65, "density_g_per_cm3": 5.05, "volume_Å3_per_atom": 17.08, "magnetic_order": "antiferromagnetic", "kind_of_order_is_decided_in_this_method": true, "net_moment_μB_per_formula_unit": 0.0, "dimensions_of_bonding": 3, "is_polar": false, "nearest_neighbours_Å": {"Co–Co": 2.19, "Sc–Co": 2.75}, "neighbours": {"Sc": "7 Co (2 at 2.75 and 5 at 2.80 Å) and 6 Sc (4 at 3.32 and 2 at 3.38 Å)", "Co": "2 Co at 2.19 Å (118° apart) and 7 Sc (2 at 2.75 and 5 at 2.80 Å)"}, "lowest_mixture_of_other_formulas": [{"formula": "ScCo2", "space_group": "Fd-3m", "share_of_atoms": 0.583, "formation_energy_eV_per_atom": -0.275, "structure_is_from": "the Materials Project"}, {"formula": "Sc11Co4", "space_group": "Fm-3m", "share_of_atoms": 0.417, "formation_energy_eV_per_atom": -0.138, "structure_is_by_analogy": true}], "energy_above_that_mixture_meV_per_atom": 78}, "measured": ["Measured on CoSc (CsCl type, Pm-3m): Sommerfeld coefficient 1.48 mJ/(K²·mol of atoms).", "Measured on CoSc (CsCl type, Pm-3m): band gap 0 eV (a metal, no gap).", "Measured on ScCo (Pm-3m): volume 15.55 Å³/atom (diffraction)."], "structure": {"cell": {"a": 3.826, "b": 9.544, "c": 3.741}, "sites": [["Sc", "4c", 0, 0.1475, 0.25], ["Co", "4c", 0, 0.4406, 0.25]], "relaxed_in": "r²SCAN", "before_relaxation": {"source": "a calculated one from the Alexandria database", "space_group": "Cmcm", "cell": {"a": 3.708, "b": 9.614, "c": 3.697}, "sites": [["Sc", "4c", 0, 0.1474, 0.25], ["Co", "4c", 0, 0.4329, 0.25]]}}, "notes_on_the_results": {"notes": ["The crystal lies 156 meV per atom above another structure of this formula, a measured one (COD 1523971) in space group Pm-3m. That structure has a formation energy of −0.295 eV per atom and 15.5 Å³ per atom, and is listed with 2 atoms in its primitive cell. On its own mesh of k-points, that structure's gap is zero in r²SCAN.", "The relaxed crystal is itself among the listed phases, one built by analogy with a form of YCo.", "In its magnetic order, a distortion strains the crystal by up to 0.3%, which is averaged out in the structure that is given.", "It has no gap, as the valence and conduction bands overlap, by at least 0.51 eV."]}, "run_times": {"relaxation_and_ground_state": ["The learned potential PET-OMat, first guess at the structure, which DFT may not use (4 atoms): 9 s on 4 vCPUs (AMD EPYC).", "r²SCAN single point, 8 runs: from 8 s (4 atoms, 144 k-points, spin-polarised) to 27 s (8 atoms, 360 k-points, spin-polarised, light settings) on 4 vCPUs (Intel Xeon), summing to 2.1 min.", "r²SCAN single point, 7 runs (8 atoms, spin-polarised): from 8 s (336 k-points, light settings) to 20 s (378 k-points, light settings) on 16 vCPUs (Intel Xeon), summing to 99 s.", "r²SCAN relaxation, 3 runs (spin-polarised): from 10 s (4 atoms, 560 k-points, 8 steps) to 42 s (4 atoms, 3,240 k-points, 5 steps) on 16 vCPUs (Intel Xeon), summing to 70 s.", "r²SCAN single point (4 atoms, 720 k-points, spin-polarised, light settings): 91 s on 4 vCPUs (Intel Xeon).", "r²SCAN single point with band energies, 3 runs (8 atoms, 630 k-points, spin-polarised): from 21 s to 33 s (both of those: bands at 45 k-points) on 16 vCPUs (Intel Xeon), summing to 85 s.", "Together these used 83 vCPU-minutes."]}}